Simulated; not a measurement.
{"property": "migration barrier of a dopant or an impurity", "host": "ZnS", "host_structure": "zinc-blende", "guest": "Si", "defect": "interstitial Si", "charge": 0, "unpaired_electrons": 0, "choice_of_charge": "A rough first look in r²SCAN tried the charges +4, +2 and 0. This one was taken as the lowest of those over part of the gap. It needn't be the stable one at a given Fermi level.", "definition": "The highest point of the lowest path that was found on which the guest can travel without end in at least one direction, counted from the defect's lowest form (a form is a relaxed local minimum), at a fixed charge and spin. As for diffusion in equilibrium, the path needn't pass through that form, though a guest that starts there has to get out of it first. The guest may take a host atom's site while that atom stays beside it (within 3.3 Å for the lowest form, unless the path has a lower one, and about 4.7 Å on the way, or 0.3 Å more in the larger cell). It leaves out the energy to form the defect, and any trapping at others.", "method": "Plane-wave PAW DFT in our DFT code, on the host's r²SCAN lattice, with the supercell fixed and all atoms free. Forms were relaxed from many starts and joined by climbing-image elastic bands, in r²SCAN at 420 eV, in 64 sites with 2×2×2 k-points. The search then went on from its low forms and hops in 216 sites with one mean-value k-point. In all it took 130 relaxations and 96 bands in r²SCAN. r²SCAN's barrier is from single points on the deciding structures, at 520 eV with 2×2×2 k-points. HSE06's adds to each of those the change from r²SCAN to HSE06 in the 64-site cell, where both relaxed the forms and the bands. HSE06 had no search of its own. The barrier has no spin polarisation. Single points at 420 eV, with the searches' k-points, then tested the lowest form and the highest saddle against r²SCAN's triplet and, if that lay under 2.5 eV above, against a start with opposite spins. Warnings about magnetism can come from those. There is no zero-point, thermal, spin–orbit or added dispersion term.", "known_errors": "Against measured barriers of interstitials, r²SCAN missed 13 in covalent semiconductors, mostly silicon, by 0.11 eV on average (at worst 0.75 too low); 5 of H, Li and He in TiO₂, SnO₂ and In₂O₃ by 0.42 eV on average (at worst 1.15 too low); and 10 loosely measured ones, most in nitrides, by 0.43 eV on average (at worst 1.15 too low). HSE06 did about as well. None was of a halogen or in HfO₂, ZrO₂ or Al₂O₃, and a measured barrier can include trapping or be along a harder direction. The search can miss a lower form or path. A second one, with other random starts and twice the effort, moved 3 of 97 barriers by over 0.1 eV. VASP, on the same structures, came within 0.02 eV of 18 r²SCAN barriers of closed-shell defects in hosts with a gap, on average, and 0.11 at worst.", "doubts": ["Some of these results are doubtful; see the notes after them."], "migration_barrier_eV": {"r2SCAN": 0.75, "HSE06": 0.73}, "r2SCAN_barrier_is_for_travel": "in all three dimensions", "directions": {"about": "These are r²SCAN's as relaxed, and those by extent count from form A. Directions and planes are in the conventional cell, and stand for their equivalents, which together may span more dimensions than one path does. All but the lowest had a lighter search, and so are upper bounds.", "r2SCAN_barriers_by_extent_of_travel_eV": {"in all three dimensions": 0.74}}, "path": {"about": "Structures and energies here are r²SCAN's as relaxed, before the final single points, and energies count from form A. A letter stands for all of a form's copies by symmetry, and a hop may be taken either way. Up to five of the lowest forms are listed, with those on the path. Other atoms than those named may lie well off their sites.", "forms": {"A": {"r2SCAN_energy_eV": 0.0, "is": "Si 0.7 Å from a site of S, with a displaced S atom 2.1 Å from it. Nearest to the guest are 1 S at 2.06 Å and 2 Zn at 2.27 to 2.29 Å."}, "B": {"r2SCAN_energy_eV": 0.1, "is": "Si between the sites, with a displaced Zn atom 2.2 Å from it. Nearest to the guest are 2 Zn at 2.23 to 2.41 Å and 2 S at 2.26 Å."}, "C": {"r2SCAN_energy_eV": 0.31, "is": "Si between the sites. Nearest to the guest are 1 Zn at 2.21 Å and 3 S at 2.51 to 2.57 Å."}}, "hops": [{"hop": 1, "between": ["A", "B"], "largest_moves": "Si by 1.5 Å, S by 1.5 Å and Zn by 1.1 Å", "r2SCAN_energies_along_it_eV": [-0.01, 0.04, 0.08, 0.32, 0.29, 0.21, 0.1]}, {"hop": 2, "between": ["A", "A"], "largest_moves": "S by 1.2 Å and Si by 1.0 Å", "r2SCAN_energies_along_it_eV": [0.0, 0.14, 0.74, 0.39, 0.07, -0.01], "is_the_highest": true}], "a_sequence_of_hops_that_repeats": [1, 1, 2], "at_the_highest_saddle": "Nearest to the guest are 1 S at 2.06 Å, 1 Zn at 2.27 Å and 2 Zn at 2.52 Å."}, "other_spins_with_energies_over_this_lowest_form": [{"unpaired_electrons": 2, "lowest_form_eV": {"r2SCAN_in_the_smaller_cell": 0.52}, "top_of_its_path_eV": {"r2SCAN_in_the_smaller_cell": 0.79}}], "r2SCAN_as_relaxed_by_sites_in_the_supercell_eV": {"64": 0.77, "216": 0.74, "64, for the larger cell's form and saddle": 0.77}, "structures": {"about": "The cells are the host's r²SCAN ones. The atoms are those within 4.5 Å of the guest, in Å from it, as r²SCAN relaxed them. The saddle needn't lie beside the lowest form.", "space_group": "F-43m (216)", "conventional_cell_ang": [[5.389, 0.0, 0.0], [0.0, 5.389, 0.0], [0.0, 0.0, 5.389]], "supercell_ang": [[0.0, -16.167, 0.0], [-16.167, 0.0, 0.0], [0.0, 0.0, -16.167]], "lowest_form": ["Si 0.00 0.00 0.00", "S -0.40 -0.38 1.98", "Zn 1.52 1.54 -0.70", "Zn -1.49 -1.47 -0.93", "Zn 1.54 -1.56 2.41", "Zn -1.58 1.56 2.42", "S 2.74 0.01 -2.05", "S -0.01 2.76 -2.05", "S -0.01 -2.83 -2.12", "S -2.85 0.01 -2.12", "S 2.65 -2.68 0.72", "Zn 1.34 -1.36 -3.34", "S -2.69 2.66 0.72", "Zn -1.38 1.36 -3.34", "S -2.71 -2.69 0.70", "S 2.77 2.79 0.76", "Zn 4.02 -1.32 -0.64", "Zn -1.34 4.04 -0.64", "Zn 1.30 -4.06 -0.64", "Zn -4.07 1.31 -0.64", "S 2.79 0.02 3.51", "S 0.01 2.81 3.51"], "highest_saddle": ["Si 0.00 0.00 0.00", "S -1.46 0.13 1.45", "Zn 0.83 1.95 -0.82", "Zn 0.74 -1.26 2.05", "Zn -2.05 -1.26 -0.75", "S 2.18 0.38 -2.18", "S -0.63 -2.44 -2.17", "S 2.17 -2.45 0.63", "Zn 3.41 -0.98 -0.75", "Zn 0.75 -0.98 -3.41", "Zn 0.72 -3.69 -0.72", "Zn -2.31 2.02 2.31", "S 2.00 0.33 3.28", "S -3.28 0.33 -2.00", "S -0.65 3.16 -2.12", "S 2.12 3.17 0.65", "S -0.68 -2.43 3.43", "S -3.43 -2.43 0.68", "Zn 3.38 1.71 1.97", "Zn -1.97 1.71 -3.38"]}, "notes_on_the_results": {"doubts": ["At the highest saddle the closed shell isn't the lowest electronic state. With opposite spins free to part, and no net moment, a single point is lower in r²SCAN by 0.12 eV; in HSE06, on r²SCAN's structure in the smaller cell, by 0.09 eV; in HSE06, at its own highest saddle in the smaller cell, by 0.08 eV. In r²SCAN a state with two unpaired electrons is 0.07 eV lower than the closed shell. The barrier as calculated is the closed shell's, and so may be too high, though another hop, which wasn't tested, could limit its fall."]}, "warnings_in_any_run_including_those_set_aside": {"cutoff_below_recommended": "The cutoff of 420 eV is below the recommended 500 eV.", "neb_end_point": "The first end point is at least 0.007 eV higher than another geometry on the same side of the energy maximum, so the barrier from this end point is underestimated.", "barrier_in_doubt": "The path is highest at an end point, so it has no barrier, to the accuracy of force_tolerance.", "neb_electronic_states": "The barrier may be based on energies from two different electronic states.", "lost_moment": "An atom or the cell lost its initial magnetic moment."}, "run_times": ["a first look at one charge, with several r²SCAN relaxations side by side, in our DFT code (65 atoms): 756 s on 16 vCPUs (AMD EPYC).", "a stretch of the search, which is many r²SCAN relaxations and elastic bands, in our DFT code, 9 runs (65 to 217 atoms): 3,664 to 6,792 s each on 16 vCPUs (AMD EPYC).", "r²SCAN single point, in our DFT code, 6 runs (65 atoms): 22 to 48 s each on 16 vCPUs (AMD EPYC).", "r²SCAN single point, at the higher cutoff and on the finer mesh, in our DFT code, 3 runs (217 atoms): 243 to 374 s each on 16 vCPUs (AMD EPYC).", "relaxations in r²SCAN and then in HSE06, in our DFT code, 2 runs (65 atoms): 184 to 229 s each on 16 vCPUs (AMD EPYC, Intel Xeon).", "elastic bands in r²SCAN and then in HSE06, with their ends' relaxations, in our DFT code (65 atoms): 947 s on 16 vCPUs (AMD EPYC).", "HSE06 single point, in our DFT code (65 atoms): 144 s on 16 vCPUs (AMD EPYC).", "r²SCAN single points that test a closed shell against spin-polarised states, in our DFT code (217 atoms): 726 s on 16 vCPUs (AMD EPYC).", "r²SCAN and HSE06 single points that test a closed shell against spin-polarised states, in our DFT code, 2 runs (65 atoms): 947 to 1,127 s each on 16 vCPUs (AMD EPYC)."]}